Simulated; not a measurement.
{"material": "amorphous Ti₀.₇Ta₀.₃O₁.₅₆N₀.₃₉ on 4H-SiC", "family": "amorphous insulators on GaN and silicon carbide", "design": {"channel": "4H-SiC", "host": "Ti", "guest": "Ta", "share": 0.3, "nitrogen": 0.2}, "what": "one cell of amorphous Ti₀.₇Ta₀.₃O₁.₅₆N₀.₃₉", "formula": "Ta11Ti26N15O57", "method": "Quenched from the melt with the learned potential PET-MAD, which also gave the vibrations, and relaxed with its cell in r²SCAN (our DFT code). The gap with vibrations is from one snapshot, so its difference from the gap at rest is noisy. A gap is at Γ. It passes over one filled level for every 20 anions, and up to as many empty ones that are spread over fewer than ten atoms. The number of empty levels that are passed over is 0 in r²SCAN, 0 in HSE06, and in dielectric-dependent PBE0 0 at rest and 1 in the snapshot. So those four gaps may not all end on the same level. With no empty level passed over in each, and the same filled ones, the gaps would be 2.78, 3.70, 3.90 and 3.50 eV. Our DFT code is version 0.2.0, and VASP is version 6.6.1, in our patched build r10. PET-MAD gives forces in two ways, as the gradient of its energy and by a quicker direct prediction, which needn't agree with it. This cell was quenched with the gradient, and the glasses in the method's own check against measurements with the direct forces. The optical permittivity is from r²SCAN in VASP.", "check_against_measurements": {"summary": "Barriers for holes were compared with 18 photoemission values from three groups, mostly of simple oxides on GaN. A change of insulator within one group's values was 0.63 eV off, against 1.03 eV for predicting no change, but among the metal oxides alone it was hardly better than predicting no change. Barriers for electrons failed the same check (1.6 eV off, no better than no change), and oxynitrides, the interface's own dipole and the other properties are unchecked.", "properties": {"barrier for holes": {"bar": "missed, with an error in a change of 0.63 eV, where 0.5 was allowed and predicting no change gives 1.03", "least_change_taken_as_resolved": "0.65 eV"}}, "failed": {"barrier for electrons": "an error in a change of 1.63 eV, against a bar of 0.50 and 1.60 for predicting no change"}}, "known_limit": "Against 12 measured cases on GaN and SiC, ten of this method's conduction edges were within about 0.8 eV, as often high as low. MgO's was about 3 eV too low, and that of an oxide of Al and Ti 1.5 eV too high. So a change in the barrier for electrons between insulators was no better than predicting none.", "caveats": ["By our own rule, a cell is partly crystallised if its cations' strongest Bragg peak is over half a perfect crystal's. Glassy ones have 0.15 to 0.4 of it, and some lie between.", "The hybrid's gaps of these glasses can miss those of real films by about 2 eV either way. Silica's is 9.9 eV against a measured 8.9 (Afanas'ev and Stesmans, 2000), and MgO's barriers on GaN are 2.3 eV for holes and 0.1 for electrons, against a measured 1.2 and 2.8 (Supardan and colleagues, 2019)."], "quench_ps": 14.4, "partly_crystallised": false, "density_g_cm3": 5.16, "optical_permittivity_zz": 5.491, "gap_ev": {"r2scan": 2.778, "hse06": 3.704, "dielectric_dependent_pbe0": 3.898, "dielectric_dependent_pbe0_with_vibrations": null}, "cations": {"Ta": {"anions_around": 5.909, "median_bond_angstrom": 2.003}, "Ti": {"anions_around": 5.423, "median_bond_angstrom": 1.944}}, "largest_force_left_ev_angstrom": 0.044, "structure_from_learned_potential": {"lattice_angstrom": [[11.208, 0.0, 0.0], [0.0, 11.208, 0.0], [0.0, 0.0, 11.208]], "sites_fractional": [["Ti", 0.7356, 0.4986, 0.055], ["Ta", 0.8174, 0.9901, 0.9541], ["Ti", 0.833, 0.2769, 0.8832], ["O", 0.9802, 0.3285, 0.8079], ["Ta", 0.9954, 0.4746, 0.4305], ["O", 0.0889, 0.628, 0.5296], ["Ta", 0.3866, 0.1518, 0.353], ["O", 0.3233, 0.3344, 0.8387], ["O", 0.4111, 0.7519, 0.3264], ["N", 0.8466, 0.7507, 0.4884], ["O", 0.0902, 0.2344, 0.1328], ["Ti", 0.6978, 0.3604, 0.3188], ["O", 0.7726, 0.4334, 0.7741], ["N", 0.2048, 0.8259, 0.7679], ["O", 0.4578, 0.8692, 0.6823], ["O", 0.6493, 0.3888, 0.1505], ["O", 0.409, 0.5637, 0.4493], ["O", 0.4287, 0.4997, 0.1494], ["Ta", 0.8792, 0.1628, 0.3856], ["Ti", 0.2421, 0.3028, 0.5339], ["Ta", 0.1613, 0.0005, 0.3473], ["Ti", 0.6727, 0.7791, 0.1556], ["N", 0.5384, 0.4164, 0.3474], ["O", 0.8384, 0.5875, 0.9386], ["O", 0.5794, 0.9208, 0.2158], ["N", 0.6883, 0.0636, 0.0515], ["O", 0.5916, 0.1166, 0.6307], ["Ta", 0.4859, 0.594, 0.2968], ["Ti", 0.7567, 0.8992, 0.4446], ["O", 0.0561, 0.4936, 0.9785], ["N", 0.1565, 0.911, 0.4898], ["O", 0.744, 0.28, 0.4654], ["N", 0.319, 0.2845, 0.2446], ["O", 0.0242, 0.7114, 0.0385], ["Ti", 0.7347, 0.0705, 0.6598], ["O", 0.7154, 0.6777, 0.7297], ["Ti", 0.1435, 0.9466, 0.6586], ["O", 0.0591, 0.8444, 0.2989], ["Ti", 0.3418, 0.1899, 0.9012], ["N", 0.6095, 0.534, 0.9515], ["Ti", 0.0071, 0.2136, 0.6746], ["Ti", 0.8459, 0.7799, 0.6688], ["O", 0.162, 0.2685, 0.663], ["O", 0.1256, 0.5159, 0.76], ["O", 0.1622, 0.4083, 0.4328], ["N", 0.9147, 0.1365, 0.9484], ["Ti", 0.1505, 0.3369, 0.2526], ["Ti", 0.441, 0.0274, 0.6416], ["O", 0.4545, 0.0965, 0.8247], ["O", 0.1918, 0.1191, 0.933], ["O", 0.7092, 0.0375, 0.8262], ["O", 0.2118, 0.1594, 0.4207], ["Ti", 0.8048, 0.654, 0.3397], ["O", 0.9698, 0.9385, 0.0425], ["O", 0.8021, 0.4803, 0.3558], ["O", 0.4068, 0.2656, 0.4907], ["O", 0.0084, 0.0844, 0.3168], ["O", 0.8274, 0.0524, 0.5147], ["O", 0.5356, 0.6893, 0.1326], ["N", 0.2899, 0.5632, 0.9489], ["O", 0.3368, 0.419, 0.6188], ["O", 0.7656, 0.6241, 0.161], ["Ti", 0.9723, 0.4925, 0.8501], ["O", 0.8452, 0.3785, 0.0026], ["O", 0.7449, 0.901, 0.6332], ["Ti", 0.7744, 0.3678, 0.6121], ["Ti", 0.6655, 0.0862, 0.2142], ["Ti", 0.112, 0.6866, 0.6941], ["N", 0.9076, 0.4481, 0.5704], ["O", 0.9858, 0.3385, 0.3235], ["O", 0.8211, 0.2182, 0.6959], ["O", 0.6108, 0.4502, 0.6154], ["O", 0.9805, 0.2175, 0.517], ["O", 0.7597, 0.8212, 0.0222], ["Ta", 0.2977, 0.4934, 0.7816], ["Ti", 0.0282, 0.7682, 0.4651], ["Ti", 0.0918, 0.8343, 0.1402], ["Ti", 0.8963, 0.7346, 0.9403], ["O", 0.9653, 0.6625, 0.7886], ["N", 0.5379, 0.1854, 0.2656], ["O", 0.2848, 0.0488, 0.6613], ["O", 0.6327, 0.6444, 0.3493], ["N", 0.0123, 0.8182, 0.6314], ["N", 0.4589, 0.5871, 0.7873], ["O", 0.166, 0.4791, 0.1885], ["O", 0.6045, 0.875, 0.4446], ["O", 0.6639, 0.2641, 0.8847], ["Ti", 0.5873, 0.1379, 0.9306], ["Ta", 0.0664, 0.1016, 0.0383], ["Ta", 0.6325, 0.5453, 0.7773], ["Ti", 0.4762, 0.4299, 0.509], ["N", 0.3301, 0.9977, 0.2922], ["O", 0.7821, 0.2241, 0.2488], ["O", 0.2169, 0.733, 0.1343], ["O", 0.0331, 0.061, 0.7102], ["N", 0.4554, 0.2254, 0.0207], ["O", 0.9744, 0.6225, 0.341], ["Ti", 0.1669, 0.5887, 0.0626], ["Ta", 0.3674, 0.7618, 0.7719], ["O", 0.8703, 0.8651, 0.8331], ["O", 0.1529, 0.9909, 0.1461], ["Ta", 0.468, 0.3259, 0.1667], ["O", 0.7745, 0.0234, 0.3199], ["Ti", 0.4566, 0.6142, 0.9864], ["Ti", 0.4683, 0.8976, 0.3425], ["O", 0.4448, 0.0276, 0.476], ["O", 0.4294, 0.7705, 0.9292], ["O", 0.7808, 0.8098, 0.2806], ["O", 0.2813, 0.6421, 0.6739]]}, "structure_after_r2scan": {"lattice_angstrom": [[11.027, -0.084, 0.013], [-0.084, 11.292, -0.257], [0.013, -0.257, 11.268]], "sites_fractional": [["Ti", 0.7325, 0.4973, 0.0537], ["Ta", 0.8135, 0.9874, 0.9516], ["Ti", 0.8382, 0.2712, 0.8877], ["O", 0.9831, 0.3272, 0.8082], ["Ta", 0.994, 0.4795, 0.4317], ["O", 0.0926, 0.6256, 0.5266], ["Ta", 0.3871, 0.1503, 0.354], ["O", 0.3269, 0.3379, 0.837], ["O", 0.4048, 0.7489, 0.3334], ["N", 0.8491, 0.7547, 0.4818], ["O", 0.0891, 0.2315, 0.1315], ["Ti", 0.7004, 0.3603, 0.3164], ["O", 0.7771, 0.4346, 0.7759], ["N", 0.2081, 0.826, 0.7672], ["O", 0.4617, 0.8688, 0.6749], ["O", 0.6495, 0.3887, 0.1512], ["O", 0.4107, 0.5642, 0.4585], ["O", 0.4237, 0.4929, 0.1676], ["Ta", 0.8774, 0.1647, 0.3845], ["Ti", 0.2391, 0.3037, 0.5328], ["Ta", 0.1591, 0.9977, 0.3487], ["Ti", 0.6708, 0.7801, 0.1552], ["N", 0.5414, 0.4154, 0.3528], ["O", 0.8331, 0.5906, 0.9354], ["O", 0.5763, 0.9182, 0.2169], ["N", 0.6809, 0.0595, 0.0494], ["O", 0.592, 0.118, 0.6323], ["Ta", 0.4816, 0.594, 0.3061], ["Ti", 0.7582, 0.9021, 0.4416], ["O", 0.0545, 0.4989, 0.9741], ["N", 0.1532, 0.9087, 0.489], ["O", 0.7456, 0.2836, 0.4619], ["N", 0.3151, 0.2787, 0.2505], ["O", 0.0208, 0.7115, 0.0402], ["Ti", 0.7361, 0.0714, 0.6608], ["O", 0.7178, 0.678, 0.728], ["Ti", 0.1424, 0.9436, 0.6592], ["O", 0.0558, 0.8444, 0.2967], ["Ti", 0.3401, 0.1932, 0.8949], ["N", 0.606, 0.535, 0.9521], ["Ti", 0.0101, 0.2106, 0.675], ["Ti", 0.8436, 0.7807, 0.6624], ["O", 0.1677, 0.2639, 0.6649], ["O", 0.1266, 0.5162, 0.7572], ["O", 0.1619, 0.4067, 0.433], ["N", 0.9155, 0.1334, 0.9502], ["Ti", 0.148, 0.3379, 0.2518], ["Ti", 0.4414, 0.0258, 0.6407], ["O", 0.4562, 0.0984, 0.8221], ["O", 0.1935, 0.1134, 0.9281], ["O", 0.7099, 0.0394, 0.8257], ["O", 0.2119, 0.1544, 0.4263], ["Ti", 0.8076, 0.6549, 0.3332], ["O", 0.9689, 0.9371, 0.0359], ["O", 0.8065, 0.4834, 0.3561], ["O", 0.4068, 0.268, 0.4905], ["O", 0.0094, 0.085, 0.3178], ["O", 0.8256, 0.0564, 0.5129], ["O", 0.5311, 0.6874, 0.1351], ["N", 0.2938, 0.5639, 0.9541], ["O", 0.337, 0.4199, 0.6205], ["O", 0.7669, 0.6249, 0.1599], ["Ti", 0.9674, 0.4935, 0.846], ["O", 0.8493, 0.3837, 0.0014], ["O", 0.7481, 0.9032, 0.6296], ["Ti", 0.7789, 0.3666, 0.6133], ["Ti", 0.6623, 0.0842, 0.2125], ["Ti", 0.1153, 0.6838, 0.6933], ["N", 0.9067, 0.4576, 0.5727], ["O", 0.9836, 0.3359, 0.3256], ["O", 0.8215, 0.219, 0.6978], ["O", 0.6141, 0.4471, 0.6205], ["O", 0.9787, 0.2228, 0.5201], ["O", 0.7573, 0.8213, 0.0223], ["Ta", 0.2992, 0.4929, 0.7823], ["Ti", 0.0332, 0.7656, 0.4635], ["Ti", 0.0917, 0.8343, 0.1384], ["Ti", 0.8966, 0.7364, 0.9361], ["O", 0.969, 0.662, 0.79], ["N", 0.5361, 0.1863, 0.2642], ["O", 0.2842, 0.0485, 0.664], ["O", 0.634, 0.6433, 0.3515], ["N", 0.0139, 0.813, 0.6329], ["N", 0.4611, 0.5891, 0.7865], ["O", 0.1622, 0.478, 0.188], ["O", 0.6028, 0.8776, 0.4443], ["O", 0.6665, 0.2644, 0.8915], ["Ti", 0.5855, 0.14, 0.9336], ["Ta", 0.0693, 0.096, 0.0366], ["Ta", 0.6377, 0.5464, 0.779], ["Ti", 0.4786, 0.431, 0.5109], ["N", 0.3288, 0.9937, 0.2917], ["O", 0.7816, 0.2202, 0.2463], ["O", 0.2176, 0.734, 0.1354], ["O", 0.0297, 0.0575, 0.7051], ["N", 0.4491, 0.2271, 0.0203], ["O", 0.9791, 0.6226, 0.3393], ["Ti", 0.1653, 0.5868, 0.0665], ["Ta", 0.3728, 0.7646, 0.7672], ["O", 0.8648, 0.8619, 0.8305], ["O", 0.152, 0.9911, 0.1474], ["Ta", 0.4649, 0.325, 0.1713], ["O", 0.7713, 0.025, 0.319], ["Ti", 0.4563, 0.6263, 0.9816], ["Ti", 0.4649, 0.8955, 0.3449], ["O", 0.444, 0.0308, 0.4752], ["O", 0.4352, 0.7791, 0.9242], ["O", 0.7797, 0.8111, 0.2802], ["O", 0.2839, 0.6397, 0.6749]]}, "notes_on_the_results": {"why_null": "Values of dielectric_dependent_pbe0_with_vibrations that aren't known to be sound are left out."}, "run_times": ["r²SCAN and HSE06 on the channel's crystal in our DFT code (8 atoms): 8 s on 16 vCPUs (Intel Xeon).", "melt and quench of the insulator on the channel with PET-MAD, 10 runs (277 atoms): 812 to 1,460 s each on 16 vCPUs (AMD EPYC, Intel Xeon).", "r²SCAN relaxation of the stack in our DFT code, 10 runs (373 atoms): 227 to 1,441 s each on 16 vCPUs (AMD EPYC, Intel Xeon).", "melt, quench and vibrations of the glass with PET-MAD, on its energy's gradient, 6 runs (109 atoms): 3,675 to 4,419 s each on 4 vCPUs (AMD EPYC).", "r²SCAN relaxation of the glass in our DFT code, 6 runs (109 atoms): 153 to 516 s each on 16 vCPUs (AMD EPYC, Intel Xeon).", "levels of the glass in our DFT code, once with HSE06 and twice with dielectric-dependent PBE0, 6 runs (109 atoms): 297 to 868 s each on 16 vCPUs (AMD EPYC, Intel Xeon)."]}